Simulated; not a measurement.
{"material": "amorphous SiO₂/largely crystalline HfO₂ with an oxide layer of 75% Tb and 25% P", "family": "dipole layers between amorphous silica and largely crystalline hafnia", "design": {"dopant": "Tb", "codopant": "P", "share": 25}, "added_cations_1e14_per_cm2": {"P": 1.81, "Tb": 5.44}, "method": "Learned potentials made this structure. NEP89 quenched the two films, and PET-MAD relaxed them, and then, with every mass set to 25 u, melted the middle of the stack at 5000 K, held it at 3200 K for 4.5 ps, cooled it to 1400 K in 9 ps and then to 100 K, and relaxed it. r²SCAN in our DFT code at 500 eV (PAW, Γ point, dipole correction) then relaxed it for up to 12 steps, towards 0.12 eV/Å. Atoms tagged 0 stayed where the potentials put them, and those tagged 2 moved as one body. The undoped stacks' and crystalline oxides' values were calculated beforehand in our DFT code, with the same PAW files. A threshold shift is the vacuum step of a blank, which is the same stack with a layer of HfO₂, less this stack's. The learned potential is poor for open 4f shells, so it melted Y in place of Tb, and only the DFT relaxation tells the two apart. There Tb is trivalent, with its 4f electrons held in the core, so their levels are left out of the gap. In trials with P alone, no chain of bonds joined the silica to the hafnia in 3 of 16 cells. The shift of such a cell is that of two separate faces with the oxide between them, and not of a bonded gate stack.", "check_against_measurements": "This method missed its check: for six elements, differences between mean shifts were 0.32 V off, where 0.25 was allowed and predicting no change gives 0.44. That supports a large change's direction, and not its size. The other quantities are unchecked. No measured shift was compared for P. No measured shift was compared for Tb.", "limits": "There is no silicon channel, gate metal or fixed charge, and the layer was put at the interface by hand. The potentials have no explicit long-range electrostatics. PET-MAD's energies favour large dipoles more than r²SCAN's do, so it probably exaggerates differences between layers. The slab's free faces can set its gap. The melt's height is fixed by an assumed volume for each oxide, which the added thickness mostly repeats.", "note": "This is one small glass. Its step scatters from glass to glass by 0.6 to 1.2 V, depending on the layer, so only the mean of many is a prediction. A state's shares are as our DFT code divides it among the atoms, and another division would give other shares.", "caution": "Some of these results are doubtful; see the notes after them.", "zero_of_the_shifts": "The blank only adds HfO₂ to HfO₂, which should shift nothing, yet its vacuum step lies 0.26 ± 0.05 V from that of the stack with no layer, for an unknown cause. So the zero of these shifts is unsure by about that much, and those from the blank were mostly more negative than the measured ones.", "threshold_shift_of_all_cells_V": {"mean": -0.314, "standard_error": 0.079, "cells": 126, "mean_from_the_stack_with_no_layer": -0.048}, "r2SCAN": {"vacuum_step_hafnia_less_silica_eV": -1.395, "slab_gap_eV": 4.069, "highest_filled_state_shares": {"Si": 0.01, "O": 0.95, "Hf": 0.03, "Tb": 0.01, "P": 0.0}, "lowest_empty_state_shares": {"Si": 0.0, "O": 0.39, "Hf": 0.61, "Tb": 0.0, "P": 0.0}, "threshold_shift_V": 0.543, "largest_force_left_eV_per_angstrom": 0.268, "dopants": {"P": {"effective_coordination_number": 3.96, "oxygen_bond_angstrom": 1.54, "share_of_its_oxygens_on_Si": 0.0, "share_of_its_oxygens_on_Hf": 0.38}, "Tb": {"effective_coordination_number": 4.94, "oxygen_bond_angstrom": 2.252, "share_of_its_oxygens_on_Si": 0.33, "share_of_its_oxygens_on_Hf": 0.38}}, "Si_O_Si_bridges": 45, "oxygens_on_one_Si": 6, "O_O_bonds": 0}, "structure_from_the_learned_potentials": {"cell_angstrom": [10.5, 10.5, 30.0], "elements": "Si O Si O O O O O O Si O O O O Si Si O Si O Si O O O O Si O Si Si O O Si O O Si Si Si O O O Si O Si O O O Si Si Si Si O O O O O O O O O O O Si Si O O Si O O Si O O O O O O O Hf Hf O O Hf O O O Hf O O Hf O Hf O O Hf O Hf O O Hf Hf O O Hf O O Hf O O O O Hf Hf Hf O O O O O Hf O Hf O O O O O O O O Hf Hf O O O Hf Hf Hf O O O O O O Hf Hf O O O O Tb O O O O O Tb O O P Tb O Tb O Tb O Tb P O", "tags": "0001010000110101000111100111100111110110010100100001100100011101111000111121211111212121212121111122121121212222111221222221121112212212122212221111111111111111111111", "positions_angstrom": [[9.522, 5.212, 6.673], [1.116, 10.161, 7.884], [8.882, 2.516, 6.666], [1.298, 10.157, 12.003], [2.77, 6.05, 5.841], [8.002, 2.174, 13.411], [8.828, 3.955, 5.889], [6.67, 3.954, 9.239], [2.35, 8.626, 5.958], [1.227, 9.735, 6.294], [9.372, 7.216, 15.297], [7.817, 9.005, 13.576], [7.623, 1.512, 6.399], [4.365, 8.282, 10.315], [9.323, 7.994, 6.613], [3.478, 4.439, 9.371], [2.025, 3.406, 5.578], [4.542, 7.228, 9.124], [2.175, 1.933, 7.629], [2.545, 0.531, 11.435], [8.386, 0.921, 10.951], [0.789, 1.942, 9.776], [2.352, 2.102, 11.81], [5.944, 7.46, 8.305], [6.15, 8.318, 6.925], [3.91, 10.346, 11.983], [10.44, 8.247, 14.629], [10.183, 7.72, 9.738], [2.735, 0.325, 9.823], [8.635, 5.38, 8.041], [1.447, 2.0, 6.172], [6.959, 9.314, 10.842], [6.217, 2.361, 11.233], [6.72, 9.276, 12.474], [9.64, 5.016, 11.479], [1.349, 3.046, 10.889], [1.71, 0.561, 5.451], [4.277, 3.082, 9.7], [5.397, 8.382, 12.728], [3.375, 7.465, 6.409], [9.518, 6.581, 5.83], [7.391, 1.586, 12.064], [7.717, 8.217, 6.505], [4.379, 5.735, 9.726], [3.365, 7.484, 8.034], [2.111, 4.739, 6.554], [1.268, 8.51, 11.966], [8.258, 4.146, 9.016], [6.875, 0.624, 7.565], [3.033, 4.495, 7.85], [9.944, 7.774, 8.119], [6.41, 0.406, 12.804], [0.322, 3.894, 11.787], [5.924, 9.937, 7.018], [8.842, 2.826, 8.264], [9.37, 9.028, 10.244], [4.935, 7.755, 5.954], [0.576, 4.932, 7.053], [10.242, 9.147, 5.924], [1.139, 8.044, 10.404], [8.184, 10.07, 10.042], [5.819, 2.684, 9.679], [5.98, 1.523, 8.558], [9.858, 6.303, 10.454], [4.096, 8.704, 11.843], [8.723, 4.088, 10.527], [10.025, 9.838, 14.888], [1.67, 0.915, 8.781], [10.326, 1.927, 6.294], [8.086, 10.448, 8.41], [2.149, 4.295, 10.24], [2.76, 8.017, 12.413], [5.288, 8.481, 16.829], [6.554, 5.936, 15.191], [1.451, 4.65, 24.545], [1.937, 10.357, 19.026], [8.456, 6.095, 23.014], [10.264, 5.815, 19.124], [8.56, 8.856, 20.826], [10.081, 7.518, 20.292], [8.594, 3.432, 20.452], [3.081, 6.606, 18.613], [6.699, 2.259, 22.539], [10.177, 2.133, 20.288], [1.444, 2.206, 24.482], [1.216, 8.659, 20.028], [3.2, 3.502, 24.121], [1.522, 6.291, 20.893], [6.701, 3.509, 24.125], [1.241, 3.454, 20.281], [4.954, 9.9, 24.541], [3.155, 2.379, 20.411], [10.198, 7.502, 22.524], [3.064, 7.725, 20.421], [8.431, 0.96, 20.851], [4.946, 6.655, 20.712], [8.454, 10.064, 19.116], [5.827, 10.29, 17.448], [6.704, 10.229, 22.728], [8.457, 9.907, 24.539], [6.823, 2.248, 20.341], [3.204, 4.973, 22.729], [8.331, 5.357, 17.121], [6.87, 7.714, 20.458], [10.2, 10.228, 22.718], [4.981, 1.547, 20.886], [3.199, 2.252, 22.533], [9.139, 8.183, 18.534], [4.954, 0.843, 23.019], [10.204, 8.756, 24.107], [1.452, 0.84, 23.006], [10.193, 2.256, 22.527], [10.301, 0.466, 19.044], [6.373, 3.984, 19.357], [8.361, 6.248, 20.824], [8.452, 2.214, 24.491], [4.954, 6.091, 23.018], [6.782, 6.503, 18.808], [3.205, 8.754, 24.111], [6.714, 7.507, 22.532], [3.207, 7.5, 22.529], [3.206, 10.225, 22.721], [4.948, 4.652, 24.549], [1.543, 1.029, 20.888], [6.482, 9.213, 19.249], [1.453, 7.459, 24.477], [3.13, 1.435, 18.733], [1.632, 5.05, 19.179], [8.388, 4.936, 19.032], [8.464, 7.463, 24.49], [6.703, 4.98, 22.736], [0.153, 7.992, 12.998], [8.452, 0.847, 23.013], [1.453, 6.086, 23.01], [5.023, 5.393, 18.909], [4.947, 2.209, 24.495], [3.577, 4.234, 19.69], [4.959, 7.46, 24.488], [8.453, 4.657, 24.546], [10.203, 4.974, 22.725], [3.628, 9.424, 19.763], [6.709, 8.757, 24.117], [10.199, 3.503, 24.117], [1.455, 9.9, 24.532], [6.973, 1.138, 18.687], [9.0, 5.418, 12.85], [4.039, 6.265, 14.967], [4.839, 1.802, 14.115], [7.751, 9.826, 16.958], [2.425, 9.623, 17.255], [1.448, 8.218, 15.269], [1.314, 4.199, 17.342], [0.816, 1.755, 16.869], [8.678, 5.082, 14.905], [5.078, 3.927, 14.74], [9.771, 3.15, 18.292], [0.21, 3.142, 17.018], [8.013, 0.27, 14.83], [3.059, 1.015, 14.538], [3.244, 7.667, 16.492], [5.932, 0.818, 15.718], [7.622, 7.479, 16.872], [9.948, 3.49, 15.751], [1.515, 0.139, 15.565], [5.148, 5.311, 15.382], [4.94, 5.163, 16.952]]}, "structure_after_r2SCAN": {"cell_angstrom": [10.5, 10.5, 30.0], "elements": "Si O Si O O O O O O Si O O O O Si Si O Si O Si O O O O Si O Si Si O O Si O O Si Si Si O O O Si O Si O O O Si Si Si Si O O O O O O O O O O O Si Si O O Si O O Si O O O O O O O Hf Hf O O Hf O O O Hf O O Hf O Hf O O Hf O Hf O O Hf Hf O O Hf O O Hf O O O O Hf Hf Hf O O O O O Hf O Hf O O O O O O O O Hf Hf O O O Hf Hf Hf O O O O O O Hf Hf O O O O Tb O O O O O Tb O O P Tb O Tb O Tb O Tb P O", "tags": "0001010000110101000111100111100111110110010100100001100100011101111000111121211111212121212121111122121121212222111221222221121112212212122212221111111111111111111111", "positions_angstrom": [[9.522, 5.212, 6.673], [1.116, 10.161, 7.884], [8.882, 2.516, 6.666], [1.457, 10.102, 12.082], [2.77, 6.05, 5.841], [8.219, 2.37, 13.275], [8.828, 3.955, 5.889], [6.67, 3.954, 9.239], [2.35, 8.626, 5.958], [1.227, 9.735, 6.294], [9.687, 6.771, 15.045], [7.947, 8.796, 13.611], [7.623, 1.512, 6.399], [4.511, 8.35, 10.251], [9.323, 7.994, 6.613], [3.47, 4.443, 9.378], [2.025, 3.406, 5.578], [4.542, 7.228, 9.124], [2.175, 1.933, 7.629], [2.644, 0.583, 11.507], [8.541, 0.97, 10.882], [0.749, 1.959, 9.727], [2.328, 2.148, 11.752], [5.944, 7.46, 8.305], [6.15, 8.318, 6.925], [4.12, 10.432, 11.843], [10.648, 7.892, 14.438], [10.323, 7.773, 9.696], [2.702, 0.346, 9.867], [8.635, 5.38, 8.041], [1.447, 2.0, 6.172], [7.196, 9.264, 10.852], [6.291, 2.268, 11.209], [6.947, 9.212, 12.468], [9.706, 5.096, 11.396], [1.318, 3.052, 10.841], [1.71, 0.561, 5.451], [4.295, 3.105, 9.737], [5.535, 8.47, 12.702], [3.375, 7.465, 6.409], [9.518, 6.581, 5.83], [7.582, 1.647, 12.008], [7.717, 8.217, 6.505], [4.349, 5.754, 9.75], [3.365, 7.484, 8.034], [2.111, 4.739, 6.554], [1.46, 8.462, 11.858], [8.258, 4.146, 9.016], [6.875, 0.624, 7.565], [3.033, 4.495, 7.85], [9.944, 7.774, 8.119], [6.802, 0.373, 12.823], [0.316, 3.91, 11.776], [5.924, 9.937, 7.018], [8.842, 2.826, 8.264], [9.609, 9.148, 10.19], [4.935, 7.755, 5.954], [0.576, 4.932, 7.053], [10.242, 9.147, 5.924], [1.325, 8.056, 10.286], [8.338, 10.097, 10.012], [5.83, 2.674, 9.689], [5.98, 1.523, 8.558], [9.991, 6.343, 10.365], [4.278, 8.79, 11.764], [8.76, 4.139, 10.503], [10.206, 9.468, 14.787], [1.67, 0.915, 8.781], [10.326, 1.927, 6.294], [8.086, 10.448, 8.41], [2.109, 4.308, 10.197], [2.966, 8.058, 12.335], [5.572, 8.109, 16.525], [6.903, 5.592, 14.731], [1.915, 4.283, 24.02], [2.357, 10.04, 18.389], [8.92, 5.728, 22.49], [10.708, 5.453, 18.571], [9.018, 8.483, 20.361], [10.525, 7.173, 19.752], [9.045, 3.053, 19.935], [3.471, 6.211, 18.155], [7.164, 1.892, 22.014], [10.608, 1.721, 19.776], [1.909, 1.839, 23.957], [1.693, 8.315, 19.398], [3.664, 3.135, 23.596], [1.97, 5.941, 20.368], [7.165, 3.142, 23.6], [1.697, 3.042, 19.761], [5.418, 9.533, 24.016], [3.64, 1.969, 19.883], [10.662, 7.135, 21.999], [3.498, 7.379, 19.883], [8.857, 0.598, 20.348], [5.379, 6.282, 20.196], [8.785, 9.687, 18.628], [5.789, 9.878, 17.378], [7.168, 9.862, 22.203], [8.921, 9.54, 24.014], [7.259, 1.901, 19.845], [3.668, 4.606, 22.204], [8.654, 4.785, 16.624], [7.355, 7.312, 19.957], [10.665, 9.861, 22.193], [5.438, 1.141, 20.413], [3.663, 1.885, 22.009], [9.431, 7.762, 18.091], [5.418, 0.476, 22.494], [10.668, 8.388, 23.582], [1.916, 0.473, 22.482], [10.657, 1.889, 22.003], [10.678, 0.026, 18.562], [6.789, 3.628, 18.872], [8.859, 5.86, 20.323], [8.916, 1.847, 23.966], [5.418, 5.724, 22.493], [7.214, 6.114, 18.306], [3.67, 8.387, 23.587], [7.178, 7.14, 22.008], [3.672, 7.133, 22.004], [3.67, 9.858, 22.196], [5.412, 4.285, 24.024], [2.044, 0.626, 20.298], [6.804, 8.896, 18.98], [1.918, 7.092, 23.952], [3.851, 0.936, 18.241], [2.055, 4.652, 18.683], [8.826, 4.556, 18.536], [8.928, 7.096, 23.965], [7.167, 4.612, 22.211], [0.333, 7.815, 12.784], [8.916, 0.48, 22.488], [1.917, 5.719, 22.486], [5.446, 5.036, 18.429], [5.411, 1.842, 23.97], [4.016, 3.814, 19.146], [5.423, 7.092, 23.963], [8.918, 4.29, 24.021], [10.667, 4.606, 22.2], [4.125, 8.991, 19.001], [7.173, 8.39, 23.592], [10.664, 3.136, 23.592], [1.919, 9.533, 24.007], [7.316, 0.777, 18.237], [9.027, 5.543, 12.721], [4.421, 6.02, 14.385], [5.056, 1.521, 14.0], [7.944, 9.402, 16.68], [3.007, 9.389, 16.632], [1.686, 7.865, 14.99], [1.74, 3.769, 16.834], [1.454, 1.27, 16.672], [8.926, 4.372, 14.487], [5.354, 3.646, 14.346], [10.244, 2.692, 17.834], [0.719, 2.62, 16.603], [8.234, 0.052, 14.876], [3.118, 0.951, 13.989], [3.59, 7.252, 16.041], [6.014, 0.455, 15.631], [7.893, 7.114, 16.318], [10.432, 2.746, 15.312], [1.793, -0.222, 15.036], [5.477, 5.055, 14.893], [5.202, 4.997, 16.459]]}, "notes_on_the_results": {"known_limit": "Where our DFT code holds a lanthanide's 4f shell in the core, it uses pslibrary's PAW files with an added f projector. That projector was set by agreement with VASP, so a repeat in VASP isn't wholly independent. "}, "run_times": ["melt and quench of 2 cells with the learned potential PET-MAD, 64 runs (166 atoms): 2,420 to 5,360 s each on 4 vCPUs (AMD EPYC, Intel Xeon).", "r²SCAN relaxation in our DFT code, 128 runs (166 atoms): 146 to 1,028 s each on 16 vCPUs (AMD EPYC, Intel Xeon).", "HSE06 single point in our DFT code, 4 runs (166 atoms): 544 to 955 s each on 16 vCPUs (AMD EPYC, Intel Xeon)."]}